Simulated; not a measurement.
{"formula": "SrMg2Au", "space_group": "Cmcm", "property": "vacancy", "of": {"defect": "Sr vacancy", "charge": 0}, "method": {"name": "r²SCAN supercell, relaxed in a fixed cell", "program": "dft", "known_error": "In 25 pure metals the vacancy's energy was 0.3 eV from the measured one on average and up to 1.1 eV off; no alloy or metallic compound was checked, and of magnetic compounds only two oxides, whose O vacancies were 0.3 and 0.9 eV too high."}, "notes": ["It is in a supercell of 48 atoms that repeats every 11.3 Å.", "Its cell was run without spin, so no moment was looked for.", "In the compound the chemical potential of Sr is at most its element's, and wherever it is lower, the vacancy costs less by as much.", "The values leave out spin–orbit coupling."], "caution": "Some of these results are doubtful; see the notes after them.", "values": {"formation_energy_with_its_atom_put_in_its_element_eV": 2.26, "the_same_with_no_atom_moved_eV": 2.35, "element_as": "fcc Sr (space group Fm-3m, ferromagnetic in r²SCAN, unlike the real metal; the moments lower that metal by about 8 meV per Sr atom)", "change_of_net_moment_muB": null}, "structure": {"cell": {"a": 4.43, "b": 11.314, "c": 8.362}, "sites": [["Sr", "4c", 0, 0.0523, 0.25], ["Mg", "8f", 0, 0.3355, 0.0589], ["Au", "4c", 0, 0.7701, 0.25]], "relaxed_in": "r²SCAN", "starting_structure": "a calculated one from the Materials Cloud three-dimensional crystals database, as copied in the data set Massive Atomic Diversity"}, "ground_state": {"method": "r²SCAN", "program": "dft", "energy_above_hull_meV_per_atom": 0, "magnetic_order": "none"}, "notes_on_the_results": {"notes": ["The energy with no atom moved is rough, since it adds the gain by relaxing as found on the relaxation's coarser k-points.", "Relaxing moves the nearest atoms: 3 Au by 0.07 Å outwards on average; 10 Mg by 0.04 to 0.17 Å inwards.", "The final run's finer k-points raised the vacancy's energy by 0.09 eV, which is included. A learned potential (PET-OMat) gave DFT its first guess, and found no other low minimum by pushing the atoms around this vacancy."]}, "run_times": {"this_property": ["The learned potential PET-OMat, relaxations of a supercell with a vacancy (47 atoms, 1 defect position): 19 s on 16 vCPUs (AMD EPYC).", "r²SCAN relaxation in a fixed cell, 2 runs (16 k-points): 29 s (47 atoms, 4 steps) and 32 s (48 atoms, 3 steps) on 16 vCPUs (AMD EPYC).", "r²SCAN single point, 3 runs: from 11 s (8 atoms, 750 k-points) to 79 s (47 atoms, 5×5×5 k-mesh) on 16 vCPUs (AMD EPYC), summing to 1.9 min.", "r²SCAN single point (8 atoms, 96 k-points): 7 s on 4 vCPUs (AMD EPYC).", "Together these used 52 vCPU-minutes.", "Its runs, timed or not, include those on the perfect crystal, but not any shared ones behind its element's energy."]}}